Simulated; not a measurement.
{"formula": "NaRhUSe3", "space_group": "Cmcm", "property": "orbital make-up of the electronic states", "method": {"name": "r²SCAN, with Löwdin's projections of the states", "program": "our DFT code", "known_error": "In our tests on 61 crystals, our DFT code and VASP agreed within 0.05 eV on a centre and 1 point on a share nine times in ten, but another choice of orbitals often changes a share by 10 to 60% of itself, and typically moves a centre by 0.1 eV, or by 0.3 for an early metal's d and 0.7 for a metal's p."}, "notes": ["Our DFT code projects the states on free atoms' orbitals, made orthogonal by Löwdin's method, and our own script averages over energy, so counts and shares are approximate.", "A shell's centre is the mean energy of the middle 80% of its filled states, over all its element's atoms, and its marks are the means around their 10% and 90% points. Its count includes its share of the bonds, so a formally empty shell has one too.", "Energies are from the Fermi level, and states are counted down to −12 eV, or −17 for U 6d and Se 4p. A shell may have gaps between its marks, so its centre is a mean and needn't be a level. Weight in a distant band can pull a mark far out, and the centre too.", "In reality the 5f states of U are much changed by spin–orbit coupling and by correlation, which are left out, so their figures are only a rough guide.", "Densities of states are of both spins, and are converged to about 5%, except beside narrow peaks and in dips. Those at the Fermi level are averaged over about 0.1 eV, so beside a steep edge they take in its tail.", "The rest of the states lies in shells that aren't named, such as most elements' outer s, or in no orbital, as between the atoms. Most metals' empty p shells aren't projected on, so their neighbours' counts and shares take in part of that weight.", "The d shell of U is wide enough to take in part of the neighbours' states, so its weight in the filled states and at the Fermi level can be too high.", "These states are calculated without spin–orbit coupling, which would split Se 4p.", "The remaining notes are on the crystal's structure and ground state.", "A partly filled 5f shell has several states in r²SCAN, and a calculation can end in one that is up to 0.1 eV per atom above the lowest, with another gap and another ranking of the magnetic orders.", "The ground state's moments on uranium are the spins alone, without the orbital moments that spin–orbit coupling brings. The real moments on uranium, and their order, may be quite different, or they may vanish.", "r²SCAN puts the filled 5f levels of uranium too high and the empty ones too low, which can close a gap.", "r²SCAN can give a metal moments that are too large, or that the real one lacks, and can choose the wrong order."], "caution": "The crystal's structure or ground state is in some doubt; see the notes after the results.", "structure": {"cell": {"a": 3.788, "b": 14.384, "c": 10.378}, "sites": [["Na", "4c", 0, 0.2372, 0.25], ["Rh", "4c", 0, 0.5223, 0.25], ["U", "4a", 0, 0, 0], ["Se", "4c", 0, 0.914, 0.25], ["Se", "8f", 0, 0.3616, 0.5675]], "relaxed_in": "r²SCAN", "starting_structure": "a calculated one from the Alexandria database"}, "values": {"filled_shells": {"Rh 4d": {"electrons_per_atom": 8.1, "centre_eV": -2.45, "lower_mark_eV": -4.6, "upper_mark_eV": -0.6}, "U 6d": {"electrons_per_atom": 2.7, "centre_eV": null, "lower_mark_eV": null, "upper_mark_eV": -0.8}, "U 5f": {"electrons_per_atom": 2.9, "centre_eV": -0.92, "lower_mark_eV": -2.8, "upper_mark_eV": -0.2}, "Se 4p": {"electrons_per_atom": 4.4, "centre_eV": -3.22, "lower_mark_eV": -4.9, "upper_mark_eV": -1.1}}, "states_at_the_fermi_level_per_eV_per_atom": 0.39, "mean_states_per_eV_per_atom_in_ranges_from_the_fermi_level": {"−1.5 to 0 eV": 0.81, "−0.3 to 0 eV": 0.58, "0 to 0.3 eV": 0.42, "0 to 1.5 eV": 0.77}, "shares_at_the_fermi_level_percent": {"U 5f": 44, "Rh 4d": 32, "Se 4p": 17, "U 6d": 5, "the rest": 3}, "states_at_the_fermi_level_per_eV_per_atom_of_its_element": {"Rh 4d": 0.73, "U 6d": 0.11, "U 5f": 1.02, "Se 4p": 0.13}}, "ground_state": {"method": "r²SCAN", "program": "our DFT code", "energy_above_hull_meV_per_atom": 108, "magnetic_order": "antiferromagnetic", "kind_of_order_is_decided_in_this_method": false}, "notes_on_the_results": {"notes": ["Part of U 6d lies far down, among the s bands, which pull its lower mark down to −12.2 eV, and can pull its centre too, which comes out at −3.90 eV, so neither is given as a value.", "Within 1.5 eV of the Fermi level the density of states, per eV and atom and averaged over about 0.1 eV, is highest (1.46) at the upper end of that range. Within 1.5 eV of the Fermi level it is lowest (0.39) at the Fermi level.", "The remaining notes are on the crystal's structure and ground state.", "The magnetic order is undecided, since the lowest states are too close to rank with confidence."]}, "run_times": {"this_property": ["Our DFT code, r²SCAN single point with density of states (24 atoms, 108 k-points, 595-point k-mesh for the density of states, spin-polarised): 7.7 min on 16 vCPUs (Intel Xeon)."]}}